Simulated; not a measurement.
{"formula": "MgAl2O4", "space_group": "Fd-3m", "property": "a dopant's or impurity's charge states, levels and formation energy", "of": {"defect": "Ga on Al's site"}, "series": ["Guests on Al's site in MgAl2O4 (Fd-3m)", "Ga on Al's site in different crystals"], "results": {"r²SCAN": {"method": {"name": "r²SCAN supercell at one k-point, searched from several starting structures in PBEsol, corrected for its size, and set against HSE06's band edges, with the energies of the states that are stable or nearly so from a larger supercell of 182 atoms", "program": "VASP 6.6.1 for the supercells and the alignment of the band edges, and our DFT code for the host's permittivities, gap in HSE06 and competing phases, with our own scripts for the search, the relaxations and the size correction", "known_error": "As it's run here, against 16 measured levels of s and p elements on a site (12 in Si or Ge), this method was 0.09 eV off on average, or 7% of the gap (34% at worst), where guessing mid-gap is 31% off. That passed our mark. It gave no value for 2 more. The tests of the method as it's run here weren't blind: the calculation, and our rules for which values count, were refined after results on those cases had been seen, though nothing was fitted to them. Formation energies were checked only for 8 interstitial 3d metals in Si, and were 0.43 eV (16%) from measured ones on average, and mostly too low.", "formation_energies": "They are VASP's, all lowered by 0.10 eV, which is our DFT code's difference from it on single points at a charge of 0, each with its own elements. That is because VASP's PAW files here are lighter."}, "values": {"host_band_gap_in_HSE06_eV": 7.18, "stable_charges": [0, -2], "transition_levels": [{"charges": "0/-2", "above_valence_band_eV": 7.07, "below_conduction_band_eV": 0.12}], "formation_energy_with_fermi_level_at_valence_band_top_eV": {"0": 0.26, "-1": 7.77, "-2": 14.39}, "formation_energy_with_fermi_level_in_mid_gap_eV": 0.26, "growth_for_these_energies": {"favours_the_defect": "most", "chemical_potentials_from_elements_at_0_K_eV": {"Ga": 0.0, "Al": -2.9}, "in_equilibrium_with": ["solid MgGaAlO₄ from OQMD"]}}, "bader_charges": {"method": "Bader's partition of r²SCAN's density in our DFT code, on VASP's structures and spins, in units of e. They are usually much smaller than formal charges.", "by_the_cell's_charge": {"0": {"guest": 1.99, "atom_that_it_replaces": 2.59, "nearest_neighbours": [{"element": "O", "count": 6, "mean_charge": -1.63, "in_the_perfect_crystal": -1.73}]}, "−2": {"guest": 0.72, "atom_that_it_replaces": 2.59, "nearest_neighbours": [{"element": "O", "count": 6, "mean_charge": -1.69, "in_the_perfect_crystal": -1.73}]}}}, "second_code": {"method": "Our DFT code repeated the stable states in r²SCAN as single points on VASP's structures and spins, with its own PAW files and its own energies of the elements. It then searched each for a lower electronic state, with the spin free and the atoms held. The structures, the band edges, any change in a larger supercell and any hydrogen-like estimate are taken from the first calculation, so those aren't checked. For a localised carrier only the closed shell at its structure was repeated, since its energy is taken from that.", "levels_above_valence_band": {"(0/−2)": {"VASP_eV": 7.07, "dft_eV": 7.08, "difference_as_percent_of_the_gap": 0.2}}, "formation_energy_from_the_elements_in_mid_gap": {"VASP_eV": 3.25, "dft_eV": 3.16, "difference_as_percent": -2.9}, "search_by_charge": {"0": "It found no state more than 0.05 eV lower.", "−2": "It found no state more than 0.05 eV lower."}}, "g0w0": {"method": "Our DFT code ran G₀W₀ from r²SCAN, without spin–orbit coupling, on the host's own cell, with a k-mesh of 3×3×3, and on the defect's closed shells, with the supercell's 84 sites and one k-point. A closed shell's quasiparticle gives the level with the atoms held, and our own code corrects that for the cell's size, taking its charge as a point. VASP's energy of the relaxation that follows is added where an electron leaves, and subtracted where one arrives. A level that takes several electrons at once is the mean of its steps. These levels weren't converged in the cell's size or checked against measurements, and a d or f level can depend strongly on the functional from which G₀W₀ starts.", "host's_gap_eV": 8.76, "levels": {"(0/−2)": {"r²SCAN's_level_as_percent_of_HSE06's_gap": 98, "G₀W₀'s_level_above_its_valence_band_eV": 8.08, "as_percent_of_its_gap": 92, "steps": [{"from_charge": 0, "to_charge": -1, "G₀W₀'s_level_with_the_atoms_held_eV": 9.42, "r²SCAN's_relaxation_energy_eV": 0.57, "change_in_a_larger_supercell_eV": -0.11}, {"from_charge": -2, "to_charge": -1, "G₀W₀'s_level_with_the_atoms_held_eV": 5.62, "r²SCAN's_relaxation_energy_eV": 1.86, "change_in_a_larger_supercell_eV": -0.06}]}}}}, "HSE06": {"method": {"name": "HSE06 supercell at one k-point, with the atoms relaxed from where r²SCAN left them after a search in PBEsol, and corrected for its size, with r²SCAN's changes of energy in a larger supercell of 182 atoms", "program": "Our DFT code, after the semilocal runs in VASP 6.6.1, with our own scripts for the search, the relaxations and the size correction", "known_error": "As it's run here, against 18 measured levels of s and p elements on a site (13 in Si or Ge), this method was 0.08 eV off on average, or 9% of the gap (36% at worst), and mostly too high, where guessing mid-gap is 32% off. That passed our mark. The tests of the method as it's run here weren't blind: the calculation, and our rules for which values count, were refined after results on those cases had been seen, though nothing was fitted to them."}, "values": {"stable_charges": null, "transition_levels": null}}, "DD-RSH-CAM": {"method": {"name": "DD-RSH-CAM supercell at one k-point, with the atoms relaxed from where r²SCAN left them after a search in PBEsol, and corrected for its size, with r²SCAN's changes of energy in a larger supercell of 182 atoms", "program": "Our DFT code, after the semilocal runs in VASP 6.6.1, with our own scripts for the search, the relaxations and the size correction", "known_error": "As it's run here, against 16 measured levels of s and p elements on a site (13 in Si or Ge), this method was 0.10 eV off on average, or 10% of the gap (42% at worst), and mostly too high, where guessing mid-gap is 31% off. That passed our mark. It gave no value for 2 more. The tests of the method as it's run here weren't blind: the calculation, and our rules for which values count, were refined after results on those cases had been seen, though nothing was fitted to them."}, "values": {"host_band_gap_eV": 9.23, "stable_charges": null, "transition_levels": [{"charges": "+1/0", "above_valence_band_eV": null, "below_conduction_band_eV": null}, {"charges": "0/-2", "above_valence_band_eV": 8.65, "below_conduction_band_eV": 0.58}]}}}, "agreement": "This defect has no settled list of stable charges in HSE06 or DD-RSH-CAM, so the functionals aren't compared on those, or on whether it has donor or acceptor levels. The one level that can be compared is (0/−2): r²SCAN and DD-RSH-CAM put it 98% and 94% of the way up their gaps, and differ by 4% of the gap. Levels that aren't settled in HSE06 and DD-RSH-CAM are left out of this comparison, and may differ more. These results aren't independent: the hybrids start from r²SCAN's structures and spins, or from each other's, and try no other charge, and r²SCAN takes HSE06's band edges.", "formation_energy_from_the_elements_in_mid_gap": {"about": "The guest comes from its element at 0 K, and any atom that it replaces returns to its own, so no compound limits their chemical potentials. The Fermi level is in the middle of HSE06's gap, and each method has its own lowest charge there. The elements have r²SCAN's structures and magnetic orders in each method, but for weak moments and moves worth under 0.05 eV, and any change that r²SCAN found in a larger supercell is added in each. Unless it's noted otherwise, the r²SCAN and rev-vdW-DF2 values are VASP's, shifted by our DFT code's difference from it on single points in r²SCAN. The HSE06 value comes from the same code and supercells as its levels, with no dispersion forces. The rev-vdW-DF2 value comes from single points in VASP on r²SCAN's structures and spins, at each charge within 0.5 eV of the lowest in r²SCAN. HSE06's and rev-vdW-DF2's formation energies haven't been checked against measurements.", "r²SCAN": {"program": "VASP, shifted towards our DFT code", "charge": 0, "energy_eV": 3.16}, "HSE06": {"no_value": "It isn't settled in this method."}, "rev-vdW-DF2": {"program": "VASP, shifted towards our DFT code", "charge": 0, "energy_eV": 3.2}, "agreement": {"on_the_sign": "they agree", "spread_eV": 0.04, "spread_as_percent_of_the_mean_size": 1}}, "explaining_quantities": {"about": "These are for the first supercell, and the charges that came out stable, except those whose energy is only an estimate. Each functional relaxes from the last one's structure, and stops once it's predicted to gain under 8 meV more (16 in r²SCAN, after its first step), so distances may be a few hundredths of an Å off its own minimum, or still the last one's. One k-point can split bonds that should be equal, by as much as 6% for a soft centre in a narrow gap, and so a splitting of that size doesn't show a real distortion. A guest's move off its site may be false too. Orbitals are Kohn–Sham ones at the supercell's one k-point, which misses the band edges, and count from that functional's own valence-band top with no correction for the cell's charge, so they aren't transition levels. The nearest atoms needn't all be bonded.", "host_band_edges_on_r²SCAN's_structure_with_the_mean_potentials_aligned": {"r²SCAN": {"valence_band_top_eV": 0.0, "conduction_band_bottom_eV": 6.2}, "HSE06": {"valence_band_top_eV": -0.86, "conduction_band_bottom_eV": 6.32}}, "host_static_permittivity_in_r²SCAN_principal_values": [8.0, 8.0, 8.0], "r²SCAN": {"moments_and_shares": "within VASP's atomic spheres", "nearest_atoms_of_the_replaced_atom_Å": {"O": [1.92, 1.92, 1.92, 1.92, 1.92, 1.92]}, "by_charge": {"+1": {"is_settled": false, "nearest_atoms_Å": {"O": [1.88, 1.93, 1.93, 1.95, 1.95, 2.34]}, "guest_off_its_site_Å": 0.19, "largest_move_of_a_host_atom_Å": 0.24, "percent_of_the_trapped_carrier_on_the_guest": 3}, "0": {"no_atom_moved_in_this_functional": true, "nearest_atoms_Å": {"O": [1.99, 1.99, 1.99, 1.99, 1.99, 1.99]}, "guest_off_its_site_Å": 0.0, "largest_move_of_a_host_atom_Å": 0.08, "the_cell's_moment_μB": 0, "highest_filled_orbital": {"eV": -0.02, "percent_on_the_guest": 0}, "lowest_empty_orbital": {"eV": 6.78, "percent_on_the_guest": 15}}, "-2": {"nearest_atoms_Å": {"O": [2.24, 2.25, 2.25, 2.26, 2.26, 2.56], "Al": [2.8]}, "guest_off_its_site_Å": 0.33, "largest_move_of_a_host_atom_Å": 0.87, "the_cell's_moment_μB": 0, "highest_filled_orbital": {"eV": 4.11, "percent_on_the_guest": 43}, "lowest_empty_orbital": {"eV": 7.13, "percent_on_the_guest": 10}}}}, "HSE06": {"moments_and_shares": "Hirshfeld's and Voronoi's, in our DFT code", "nearest_atoms_of_the_replaced_atom_Å": {"O": [1.92, 1.92, 1.92, 1.92, 1.92, 1.92]}, "by_charge": {"0": {"is_settled": false, "nearest_atoms_Å": {"O": [1.97, 1.97, 1.97, 1.97, 1.97, 1.97]}, "guest_off_its_site_Å": 0.0, "largest_move_of_a_host_atom_Å": 0.06, "the_cell's_moment_μB": 0, "highest_filled_orbital": {"eV": -0.03, "percent_on_the_guest": 0}, "lowest_empty_orbital": {"eV": 7.86, "percent_on_the_guest": 4}}, "-2": {"is_settled": false, "nearest_atoms_Å": {"O": [2.21, 2.24, 2.24, 2.24, 2.24, 2.57]}, "guest_off_its_site_Å": 0.31, "largest_move_of_a_host_atom_Å": 0.86, "the_cell's_moment_μB": 0, "highest_filled_orbital": {"eV": 4.63, "percent_on_the_guest": 38}, "lowest_empty_orbital": {"eV": 8.13, "percent_on_the_guest": 5}}}}, "DD-RSH-CAM": {"moments_and_shares": "Hirshfeld's and Voronoi's, in our DFT code", "nearest_atoms_of_the_replaced_atom_Å": {"O": [1.91, 1.91, 1.91, 1.91, 1.91, 1.91]}, "by_charge": {"+2": {"is_settled": false, "nearest_atoms_Å": {"O": [1.86, 1.86, 1.96, 1.96, 1.99, 1.99]}, "guest_off_its_site_Å": 0.24, "largest_move_of_a_host_atom_Å": 0.78, "the_cell's_moment_μB": 0, "highest_filled_orbital": {"eV": -0.14, "percent_on_the_guest": 0}, "lowest_empty_orbital": {"eV": 8.16, "percent_on_the_guest": 0}}, "+1": {"is_settled": false, "nearest_atoms_Å": {"O": [1.85, 1.93, 1.93, 1.94, 1.94, 2.44]}, "guest_off_its_site_Å": 0.22, "largest_move_of_a_host_atom_Å": 0.31, "the_cell's_moment_μB": 1, "moment_on_the_guest_μB": 0.01, "highest_filled_orbital": {"eV": -0.11, "percent_on_the_guest": 0}, "lowest_empty_orbital": {"eV": 4.5, "percent_on_the_guest": 4}}, "0": {"is_settled": false, "nearest_atoms_Å": {"O": [1.96, 1.96, 1.96, 1.96, 1.97, 1.96]}, "guest_off_its_site_Å": 0.0, "largest_move_of_a_host_atom_Å": 0.06, "the_cell's_moment_μB": 0, "highest_filled_orbital": {"eV": -0.03, "percent_on_the_guest": 0}, "lowest_empty_orbital": {"eV": 10.0, "percent_on_the_guest": 3}}, "-2": {"is_settled": false, "nearest_atoms_Å": {"O": [2.17, 2.23, 2.23, 2.24, 2.24, 2.62]}, "guest_off_its_site_Å": 0.28, "largest_move_of_a_host_atom_Å": 0.89, "the_cell's_moment_μB": 0, "highest_filled_orbital": {"eV": 5.31, "percent_on_the_guest": 40}, "lowest_empty_orbital": {"eV": 10.24, "percent_on_the_guest": 5}}}}}, "structure": {"host": {"relaxed_in": "r²SCAN", "relaxed_by": "our DFT code", "origin_choice": 2, "cell": {"a": 8.085}, "sites": [["Mg", "8a", 0.125, 0.125, 0.125], ["Al", "16d", 0.5, 0.5, 0.5], ["O", "32e", 0.2636, 0.2636, 0.2636]], "starting_structure": "a measured one from the Crystallography Open Database"}, "defect_in_r²SCAN": {"supercell_vectors_Å": [[-8.085, -4.042, 4.042], [-4.042, 4.042, 8.085], [-4.042, 8.085, -4.042]], "the_16_nearest_atoms_from_the_guest_by_charge_Å": {"+1, not settled": [["O", 1.87, 0.15, 0.14], ["O", -0.34, -1.9, -0.1], ["O", -0.35, -0.08, -1.9], ["O", -0.07, 0.13, 1.94], ["O", -0.07, 1.95, 0.12], ["O", -2.33, -0.13, -0.14], ["Al", 1.88, 0.03, 2.07], ["Al", 1.88, 2.07, 0.03], ["Al", -0.21, -2.02, -2.04], ["Al", -0.18, 2.05, 2.05], ["Al", -2.22, -2.09, 0.0], ["Al", -2.24, 0.01, -2.09], ["O", 1.73, 1.93, 1.93], ["Mg", 2.9, -1.01, -1.02], ["Mg", 0.83, -3.01, 1.04], ["Mg", 0.82, 1.05, -3.02]], "0": [["O", -0.13, -0.13, -1.98], ["O", 1.98, 0.13, 0.13], ["O", -1.98, -0.13, -0.13], ["O", 0.13, 0.13, 1.98], ["O", 0.13, 1.98, 0.13], ["O", -0.13, -1.98, -0.13], ["Al", -2.04, -0.01, -2.04], ["Al", 2.04, 0.01, 2.04], ["Al", -0.01, -2.04, -2.04], ["Al", -2.04, -2.04, -0.01], ["Al", 0.01, 2.04, 2.04], ["Al", 2.04, 2.04, 0.01], ["O", -1.93, -1.93, -1.92], ["O", 1.92, 1.93, 1.93], ["Mg", 1.02, 1.02, -3.04], ["Mg", -3.04, 1.02, 1.02]], "-2": [["O", 0.05, 2.24, 0.05], ["O", 2.18, 0.54, 0.13], ["O", 0.14, 0.54, 2.18], ["O", -0.32, 0.01, -2.24], ["O", -2.24, 0.01, -0.33], ["O", -0.52, -2.46, -0.52], ["Al", 1.97, 0.36, 1.96], ["Al", -2.23, -1.88, -0.22], ["Al", -0.21, -1.88, -2.24], ["Mg", 0.82, -2.7, 0.82], ["Al", -0.08, 2.32, 1.94], ["Al", 1.94, 2.32, -0.08], ["Al", -2.17, 0.2, -2.17], ["Mg", -1.11, -0.76, 2.81], ["Mg", 2.82, -0.77, -1.11], ["O", 2.01, -1.64, 2.0]]}}}, "notes": {"on all the methods": ["Charges from +2 to −2 were calculated, in a supercell of 84 atoms whose images lie 9.9 Å apart. There, at one mean-value k-point, away from Γ, VASP relaxed 43 defect structures with PBEsol, and then, with r²SCAN, the best at each charge that the defect held. A relaxation stops, often at its first step in the second functional, once it is predicted to gain under 4 meV more in the first or 8 meV in the second (16 after its first step), and that gain is counted. One that runs out of steps may have up to 50 meV left. The size correction (after Kumagai and Oba) uses a static permittivity of 8.0. Of the structures in PBEsol, 20 began from random distortions, at charges of 0, −1 and −2. Where PBEsol left other forms near the best there, the lowest few were relaxed in r²SCAN too. Last, four in PBEsol began from the best structure of a nearby charge. That stage found no clearly lower state that is counted.", "An electron that might trap itself beside it wasn't sought.", "Every value leaves out spin–orbit coupling, which in r²SCAN hardly changes the host's gap.", "The host was relaxed with its symmetry kept. On a coarser k-mesh that both codes took, VASP's gap with the supercell's PAW files differs from our DFT code's in HSE06 by −0.018 eV (−0.3%), and in DD-RSH-CAM by −0.079 eV (−0.9%). The conduction-band bottom is set by our DFT code's gap, so depths below it from VASP's cells would change by as much against VASP's own.", "DD-RSH-CAM's share of exact exchange comes from the electronic permittivity in r²SCAN, and wasn't made self-consistent. Fitted to the screening in the random-phase approximation on r²SCAN's bands, its inverse range is 1.50 Å⁻¹.", "The search can still miss a lower structure. In 91 settled defects of a random sample, twelve further random starting structures at each charge that they held lowered the least energy at some Fermi level by over 0.1 eV in 11, in r²SCAN's first supercell. The median of those falls was 0.4 eV (17% of the gap), and the largest 1.9 eV. Counting unstable charges too, 27 of 424 states fell by over 0.1 eV. This record's values include no such further random structures.", "To scale any error here, 0.1 eV is 1.4% of this crystal's gap in HSE06. The tests and other runs of ours that the methods' notes cite mostly used earlier builds of the programs."], "on r²SCAN": ["Aligned by the mean electrostatic potential, HSE06's valence-band top lies 0.86 eV below r²SCAN's, and its conduction-band bottom 0.11 eV above r²SCAN's, whose gap is 6.20 eV with the supercell's settings. Unless it is said below, a deep level stays put while those edges move, so its depth changes by that edge's shift.", "With r²SCAN, VASP also relaxed the states that are stable or nearly so in a larger supercell, of 182 atoms whose images lie 12.8 Å apart, and corrected them likewise. That changed their energies by −0.03 eV at +1 with the hole trapped, −0.01 eV at 0, −0.11 eV at −1 and −0.17 eV at −2. The results include those changes, while the structures and the relaxation that follows a capture are the first cell's. Any other charge takes the change of the nearest one that was repeated without a trapped carrier. Counting from the valence-band top, the first cell alone gave (+1/0) at 0.73 eV; (0/−2) at 7.15 eV. Not all of that is settled.", "The level (0/−2) takes more than one electron at once (negative U), and there the charge −1 lies 0.44 eV higher.", "At a charge of 0, it has 6 O at 1.99 Å, where Al had 6 O at 1.92 Å. At a charge of −2, it has 6 O at 2.24 to 2.56 Å, where Al had 6 O at 1.92 Å, and lies 0.3 Å off the site, and one O atom has moved 0.9 Å away from the defect's site. At a charge of +1 the defect has the localised hole. 67% of its orbital is on one O, with 6% on another O nearby. The first O's 2 bonds to Al, of 1.91 Å, lengthen by 0.05 Å, its bond to Mg, of 1.94 Å, lengthens by 0.05 Å, and its bond to Ga, of 1.99 Å, lengthens by 0.35 Å. The O moves 0.20 Å relative to those neighbours.", "The following capture's numbers are only for information, and aren't settled, since the energy of one of its two charges isn't. At a charge of +1 the defect can capture an electron from the conduction-band bottom, which frees 6.44 eV. The atoms then move, by 2.0 amu^½ Å in mass-weighted distance, and give 1.43 eV to phonons, so the emission peaks at 5.00 eV. Of that relaxation, 0.45 eV is the correction for the cell's size, mostly for the ions' polarisation beyond it. The motion and its forces are only those within the cell. By the forces that set off that motion, the phonons' mean energy is 66 meV, and so the Huang–Rhys factor is 22. That makes the band 0.72 eV wide at half its height in the cold, and 0.78 eV at 300 K. The two states' parabolas cross 4.4 eV up, which is the classical barrier to capture without light. Any error in HSE06's gap passes into these energies.", "That near the conduction-band bottom, and at so high a charge, (0/−2) may not lie in the gap at all, given the error of the correction for the cell's size.", "A hole traps itself beside it by 0.74 eV, and in the perfect crystal by 0.67 eV, so the defect hardly binds it, and the energy and levels at a charge of +1 aren't counted.", "These numbers aren't settled, and are only for information. With the Fermi level at the valence-band top, the formation energy came out at 0.65 eV at a charge of +2 and −0.48 eV at +1. A localised carrier's energy is from an orbital of the distorted cell without it, and moves with its band edge from r²SCAN to HSE06. Counted from the valence-band top, the runs put the level (+1/0) at 0.74 eV.", "O₂ is taken as no richer than at 1000 K and 1 bar, and all else is at 0 K.", "HSE06 often makes so wide a gap too narrow, by a few tenths of an eV or, in the widest, by over 2 eV, so levels may lie further from one edge or both than is given, and one just inside the true gap may be missed. The edges' error also passes into the formation energies of charged states, and of those with a shallow or localised carrier.", "The chemical potentials rest on energies at 0 K in r²SCAN, by our DFT code, of the elements, the host and any competing phases, each relaxed within its symmetry and searched for lower magnetic states in small cells. Those phases were picked from lists of known and predicted crystals by earlier calculations and learned potentials' estimates, so one may have been missed. Unmeasured cells that seem to be only the host with a little of the guest weren't counted.", "The formation energy depends only on the difference between the two chemical potentials, and other pairs may give the same.", "The potentials depend on a compound of which our lists have no measured structure. If it isn't really so stable, the defect would usually cost less.", "Only the nearest neighbours are listed, so longer bonds may be left out."], "on HSE06": ["Our DFT code then relaxed the perfect cell and five of the defect's structures in HSE06, on the same lattice. The perfect cell's atoms hardly moved. The valence-band top and the gap of 7.18 eV are HSE06's by our DFT code for the crystal's own cell, whose atoms were relaxed likewise, but on a k-mesh and with its symmetry kept. That hardly changed the gap.", "At each structure's end our DFT code searched for a lower electronic state, with the net spin free. The atoms were held in that search, so it can miss a state that is lower only once they have moved. For the states that count it found none more than 0.03 eV lower.", "With r²SCAN, VASP also relaxed the states that are stable or nearly so in a larger supercell, of 182 atoms whose images lie 12.8 Å apart, and corrected them likewise. That changed their energies by −0.03 eV at +1, −0.01 eV at 0, −0.11 eV at −1 and −0.17 eV at −2. HSE06 wasn't run in that cell, and its energies at those charges are given the same changes. Any other charge takes the change of the nearest one that was repeated without a trapped carrier. Where its own hole is spread and not trapped, that state takes the change of the one without it.", "Its levels in HSE06 aren't settled, since the study in r²SCAN, with self-interaction taken out, traps a hole on it, and the hybrid binds it less than that study does, and by under 0.6 eV if at all, starting from a structure from that study.", "Counting from the valence-band top, the study from r²SCAN's energies, in the same gap, has (+1/0) at 0.75 eV; (0/−2) at 7.07 eV. That study's energy at a charge of +1 isn't plain r²SCAN's, whose self-interaction tends to spread a carrier. The trapped hole's energy is taken from its orbital, as calculated in the same structure without that carrier. Not all of that study's levels are settled.", "These further numbers aren't settled. By HSE06's own states, at +2, +1, 0, −1 and −2, (+1/0) lies 0.00 eV inside the valence band, and (0/−2) lies 0.14 eV below the conduction-band bottom."], "on DD-RSH-CAM": ["Our DFT code then relaxed the perfect cell and five of the defect's structures in DD-RSH-CAM, on the same lattice. The perfect cell's atoms moved by up to 0.01 Å, which gained 0.05 eV, and the defect's structures were given the same moves beforehand. The valence-band top and the gap of 9.24 eV are DD-RSH-CAM's by our DFT code for the crystal's own cell, whose atoms were relaxed likewise, but on a k-mesh and with its symmetry kept. That narrowed the gap by 0.02 eV. DD-RSH-CAM's share of exact exchange falls from 100% at short range to 34% at long range, which is the inverse of the crystal's electronic permittivity, and is half way between at 0.3 Å.", "The study in r²SCAN has these doubts. A hole traps itself beside it by 0.74 eV, and in the perfect crystal by 0.67 eV, so the defect hardly binds it, and the energy and levels at a charge of +1 aren't counted. The hybrid started only from its structures, so a level beside a charge of +1 isn't settled here either.", "At a charge of +2, some of the holes are in a bond between the host's own O atoms. In DD-RSH-CAM the lowest such bond that we found in the perfect crystal, calculated likewise, has its own level (+2/0) 1.51 eV above the valence-band top. The defect's state in DD-RSH-CAM lies 0.35 eV higher than it would with such holes in such bonds far away (by that bond's energy in the first supercell), so they are taken as the host's, and that method counts no charge from +2 up. Whether a charge more positive than +1 is stable isn't known.", "At each structure's end our DFT code searched for a lower electronic state, with the net spin free. The atoms were held in that search, so it can miss a state that is lower only once they have moved. For the states that count it found none more than 0.03 eV lower.", "With r²SCAN, VASP also relaxed the states that are stable or nearly so in a larger supercell, of 182 atoms whose images lie 12.8 Å apart, and corrected them likewise. That changed their energies by −0.03 eV at +1, −0.01 eV at 0, −0.11 eV at −1 and −0.17 eV at −2. DD-RSH-CAM wasn't run in that cell, and its energies at those charges are given the same changes. Any other charge takes the change of the nearest one that was repeated without a trapped carrier. Where its own hole is spread and not trapped, that state takes the change of the one without it.", "As the Fermi level rises through the gap, the defect's charge seems to go from +2 to +1, then 0, then −2. (+2/+1) isn't settled, and came out 1.12 eV above the valence-band top and 8.11 eV below the conduction-band bottom. (+1/0) isn't settled, and came out 1.55 eV above the valence-band top and 7.69 eV below the conduction-band bottom. (0/−2) lies 8.65 eV above the valence-band top and 0.58 eV below the conduction-band bottom. It takes more than one electron at once (negative U), and there the charge −1 lies 0.58 eV higher.", "Counting from the valence-band top, the study from r²SCAN's energies, in HSE06's gap of 7.2 eV, has (+1/0) at 0.75 eV; (0/−2) at 7.07 eV. That puts (+1/0) 6.44 eV and (0/−2) 0.12 eV below HSE06's conduction-band bottom. That study's energy at a charge of +1 isn't plain r²SCAN's, whose self-interaction tends to spread a carrier. The trapped hole's energy is taken from its orbital, as calculated in the same structure without that carrier. Not all of that study's levels are settled.", "At a charge of 0, it has 6 O at 1.96 Å, where Al had 6 O at 1.91 Å. At a charge of +1, with one unpaired electron and 82% of the atoms' spin on one O, it has 5 O at 1.85 to 1.94 Å, where Al had 6 O at 1.91 Å (of which 1 O is now 2.44 Å away). At a charge of +2, it has 6 O at 1.86 to 1.99 Å, where Al had 6 O at 1.91 Å, and 2 O atoms have moved 0.8 Å off their sites, and two O have formed a bond of 1.47 Å. At a charge of −2, it has 6 O at 2.17 to 2.62 Å, where Al had 6 O at 1.91 Å, and lies 0.3 Å off the site, and one O atom has moved 0.9 Å away from the defect's site.", "The defect's own relaxation in DD-RSH-CAM gained 0.09 eV at +2, 0.06 eV at +1, 0.02 eV at 0, 0.01 eV at −1 and 0.03 eV at −2. With self-interaction taken out, the study in r²SCAN traps a hole 0.75 eV from the valence-band top, at a charge of +1. Methods can differ by half an eV or more on such a carrier, even on one structure.", "The following capture's numbers are only for information, and aren't settled, since its level isn't. At a charge of +1 the defect can capture an electron from the conduction-band bottom, which frees 7.69 eV. The atoms then move, by 2.5 amu^½ Å in mass-weighted distance, and give 1.95 eV to phonons, so the emission peaks at 5.74 eV. Of that relaxation, 0.45 eV is the correction for the cell's size, mostly for the ions' polarisation beyond it. The motion and its forces are only those within the cell. By the forces that set off that motion, the phonons' mean energy is 65 meV, and so the Huang–Rhys factor is 30. That makes the band 0.83 eV wide at half its height in the cold, and 0.91 eV at 300 K. The two states' parabolas cross 4.2 eV up, which is the classical barrier to capture without light. Any error in DD-RSH-CAM's gap passes into these energies.", "In our tests on oxides of Zn, Cd or main-group metals, DD-RSH-CAM's gap was usually wider than the measured one, in nine of them by 0.7 eV on average. So this gap may be too wide, and levels may lie nearer one edge or both than is given.", "The search can miss holes that are trapped on separate anions, and the hybrid was given a further start for them only where its notes say so, on one choice of atoms. So a state with several holes may lie lower than any here, by some tenths of an eV or more, which would move or add levels on the valence band's side.", "This Ga has no valence electron left to give once the defect's charge is 0, so at +2 the further holes are on the host's atoms.", "Only the nearest neighbours are listed, so longer bonds may be left out."]}, "run_times": ["HSE06 single point, with a search for lower states, in our DFT code (84 atoms): 163 s on 8 vCPUs (AMD EPYC).", "HSE06 relaxation, with a search for lower states, in our DFT code, 6 runs (84 atoms): 75 to 1,159 s each on 8 vCPUs (AMD EPYC, Intel Xeon).", "HSE06 band edges of the host in our DFT code (14 atoms): 12 s on 16 vCPUs (AMD EPYC).", "HSE06 relaxation of the host's own cell in our DFT code (14 atoms): 20 s on 8 vCPUs (AMD EPYC).", "HSE06 band edges of the host in our DFT code (14 atoms): 80 s on 8 vCPUs (Intel Xeon).", "DD-RSH-CAM single point, with a search for lower states, in our DFT code, 2 runs (84 atoms): 335 to 424 s each on 8 vCPUs (AMD EPYC, Intel Xeon).", "DD-RSH-CAM relaxation, with a search for lower states, in our DFT code, 6 runs (84 atoms): 305 to 1,071 s each on 8 vCPUs (AMD EPYC).", "DD-RSH-CAM band edges of the host in our DFT code (14 atoms): 18 s on 16 vCPUs (AMD EPYC).", "DD-RSH-CAM relaxation of the host's own cell in our DFT code (14 atoms): 108 s on 8 vCPUs (Intel Xeon).", "DD-RSH-CAM band edges of the host in our DFT code (14 atoms): 52 s on 8 vCPUs (AMD EPYC).", "r²SCAN single point, with a search for lower states, in our DFT code, 4 runs (84 atoms): 34 to 95 s each on 8 vCPUs (AMD EPYC, Intel Xeon).", "r²SCAN single point of a reference in our DFT code, 2 runs (1 to 4 atoms): 3 to 4 s each on 8 vCPUs (AMD EPYC).", "G₀W₀ of the host in our DFT code (14 atoms): 7 s on 16 vCPUs (AMD EPYC).", "G₀W₀ of a doped supercell in our DFT code, 2 runs (84 atoms): 208 to 304 s each on 16 vCPUs (Intel Xeon)."]}